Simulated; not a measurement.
{"property": "how strain changes a hop's barrier", "host": "wurtzite BeO", "formula": "BeO", "defect": "an interstitial Co", "symbol": "Co_i", "method": "Plane-wave PAW DFT, in a supercell of 224 sites with one k-point away from Γ, Gaussian smearing of 0.01 eV and no symmetry, at 0 K and without vibrations, dispersion or spin–orbit coupling. The starts are the lowest form and the highest saddle of the lowest path for long-range travel that a search with elastic bands had found in r²SCAN, without strain and with an older build. r²SCAN relaxed the atoms to 0.005 eV/Å without strain, and to 0.01 at each strain of the series. The saddle, to twice those forces, came from a minimum-mode search that tested its curvature and order once but not its ends, and was mostly followed by relaxations across that mode and our own Newton steps along it. HSE06 and PBEsol each moved the atoms again, without strain. Each method has its own lattice and elastic constants, and its cutoff's middle is 570 eV in r²SCAN, 510 eV in HSE06 and 510 eV in PBEsol. Each relaxed cell was searched for lower electronic states, with an open shell's net spin held. A strained one starts from the unstrained structure and magnetic order, so another form may come lower under strain. Dipoles come from the stress less the perfect supercell's, averaged over the defect's own symmetry.", "known_error": "This kind missed its check against measurements. The main methods missed five measured migration volumes, all small, by 93% of their mean size on average. Only one was in a host with a gap, germanium, where r²SCAN has the right sign but over twice the size. No saddle's anisotropy was checked. A migration volume can depend on the supercell's size, mostly in oxides and Ge. In r²SCAN a larger supercell changed 13 of 77 migration volumes by over 10% and 0.5 Å³, with a median of 19% among those. Ten of them were among the 32 in oxides, and two among the five in Ge.", "definitions": "Strain and stress are positive in tension. The conventional cell's a lies along x and its b in the plane of x and y, and tensors are listed as xx, yy, zz, yz, xz and xy. The elastic dipole is minus the formation energy's slope in the strain, with the atoms' chemical potentials fixed. The relaxation volume is that energy's slope in the pressure, where 1 Å³ is 6.24 meV/GPa. It's the crystal's change of volume at a fixed number of sites. An atom's listed neighbours are only its nearest, and may leave out bonds that are over about a tenth longer. The barrier is the saddle's energy over the lowest form's, which needn't lie beside it, and leaves out the defect's formation. The migration dipole is the saddle's less the mean over the lowest form's orientations, and a positive migration volume means that pressure raises the barrier. Under biaxial strain the crystal is a film on the named plane with a free face, and under uniaxial stress a bar along the named direction with free sides, both by linear elasticity. Slopes are for the printed orientation under each equivalent plane or direction. The series takes at each sign the one that lowers the energy most, as if the defect could turn, and does so for the form and the saddle separately, so it gives the easiest copy of this hop, which needn't be enough for long-range travel. The barrier's slopes hold only while a strain splits the lowest form's orientations by less than kT.", "notes": ["This charge needn't be the stable one at a given Fermi level.", "Without strain, one such path runs only within one plane, or any equivalent one, and the search found none as low that spreads further.", "All the methods share a supercell and k-point that needn't have the host's symmetry. Where an unpaired electron has nearly equal orbitals to choose from, that can pick one or turn the dipole.", "The series has no value for the saddle at a biaxial strain of +2%, since its run didn't finish."], "host_crystal": {"space_group": "P6_3mc", "a_b_c_Å": {"r²SCAN": [2.691, 2.691, 4.371], "HSE06": [2.684, 2.684, 4.357], "PBEsol": [2.692, 2.692, 4.371]}, "volume_per_atom_Å3": {"r²SCAN": 6.85, "HSE06": 6.8, "PBEsol": 6.86}, "bulk_modulus_GPa": {"r²SCAN": 225, "HSE06": 228, "PBEsol": 217}, "elastic_constants_in_r²SCAN_GPa": {"C11": 462, "C12": 125, "C13": 87, "C33": 501, "C44": 149, "C66": 168}, "band_gap_eV": {"r²SCAN": 8.56, "HSE06": 9.65, "PBEsol": 7.52}, "gap_under_pressure_meV_per_GPa": {"r²SCAN": 49.3, "HSE06": 50.0, "PBEsol": 48.1}}, "lowest_form": {"charge": 0, "net_spin_μB": 1, "structure_in_r²SCAN": {"point_group_within_0.04_Å": "m", "in_words": "One Co lies between the sites, with 2 O at 1.82 Å, 1 Be at 1.83 Å, 4 Be at 2.11 to 2.18 Å and 1 O at 2.12 Å. One Be has 2 O at 1.53 to 1.54 Å and 1 Co at 1.83 Å, and lies 0.51 Å from a site of Be, which in the perfect crystal has 4 neighbours at a mean 1.65 Å. The host's other largest moves are O by 0.53 Å and O by 0.52 Å. The largest moments, in μB, are 0.89 on Co.", "nearest_atoms_Å": ["Be 0.00 0.73 0.56", "Co 0.00 -0.73 -0.56", "O 0.00 0.43 2.06", "O 0.00 2.05 -0.24", "O 1.81 -0.65 -0.43", "O -1.81 -0.65 -0.43", "Be 1.51 -0.51 -2.02", "Be -1.51 -0.51 -2.02", "O 0.00 -2.83 -0.30", "Be -1.50 -2.08 0.27", "Be 1.50 -2.08 0.27"]}, "Bader_charges_and_volumes_in_r²SCAN": "Co -0.13 e and 11.5 Å³; Be +1.68 e and 1.6 Å³; the perfect host's Be +1.76 e and 1.4 Å³; the perfect host's O -1.76 e and 12.3 Å³", "elastic_dipole_eV": {"r²SCAN": [30.0, 25.2, 18.6, 3.7, 0.0, 0.0], "HSE06": [30.2, 24.9, 18.5, 3.5, 0.0, 0.0], "PBEsol": [27.8, 23.2, 18.0, 3.1, 0.0, 0.0]}, "relaxation_volume_Å3": {"r²SCAN": 17.5, "HSE06": 17.3, "PBEsol": 17.0}}, "saddle": {"charge": 0, "net_spin_μB": 1, "structure_in_r²SCAN": {"point_group_within_0.04_Å": "1", "in_words": "One Co lies between the sites, with 2 O at 1.80 to 1.83 Å, 2 Be at 1.86 to 1.88 Å, 1 O at 2.09 Å, 1 Be at 2.13 Å and 1 Be at 2.37 Å. One O has 3 Be at 1.54 to 1.61 Å and 1 Co at 1.80 Å, and lies 0.61 Å from a site of O, which in the perfect crystal has 4 neighbours at a mean 1.65 Å. The host's other largest moves are Be by 0.65 Å, Be by 0.46 Å and O by 0.44 Å. The largest moments, in μB, are 1.00 on Co.", "nearest_atoms_Å": ["O 0.62 0.52 0.40", "Co -0.62 -0.52 -0.40", "Be 0.20 1.88 0.98", "Be 1.60 -0.52 0.99", "Be 0.62 0.59 -1.21", "O -1.60 -0.80 -1.91", "Be -1.60 -0.76 1.18", "O -1.37 -2.27 0.46", "Be -1.35 -2.29 -1.33", "Be -2.70 0.18 -1.28"]}, "Bader_charges_and_volumes_in_r²SCAN": "Co -0.08 e and 11.9 Å³; O -1.62 e and 10.5 Å³", "elastic_dipole_eV": {"r²SCAN": [32.7, 26.6, 19.0, 0.1, -0.7, 10.3], "HSE06": [32.8, 26.4, 18.9, 0.1, -0.3, 10.2], "PBEsol": [30.4, 25.0, 18.7, -0.2, -0.8, 9.1]}, "relaxation_volume_Å3": {"r²SCAN": 18.6, "HSE06": 18.3, "PBEsol": 18.2}}, "hop": {"largest_moves_between_its_ends": "Co by (-0.9, 1.6, 0.0) Å", "barrier_eV": {"r²SCAN": 0.41, "HSE06": 0.42, "PBEsol": 0.42}, "migration_dipole_eV": {"r²SCAN": [5.1, -1.1, 0.4, 0.1, -0.7, 10.3], "HSE06": [5.2, -1.1, 0.4, 0.1, -0.3, 10.2], "PBEsol": [4.9, -0.5, 0.7, -0.2, -0.8, 9.1]}, "migration_volume_Å3": {"r²SCAN": 1.0, "HSE06": 1.1, "PBEsol": 1.3}, "slopes_of_the_barrier": {"meV_per_%_of_biaxial_strain": {"(0 0 1)": {"r²SCAN": -39, "HSE06": -40, "PBEsol": -41}}, "meV_per_%_of_strain_under_uniaxial_stress": {"[1 0 0]": {"r²SCAN": -53, "HSE06": -55, "PBEsol": -49}, "[1 1 0]": {"r²SCAN": -107, "HSE06": -105, "PBEsol": -98}, "[0 1 0]": {"r²SCAN": 116, "HSE06": 115, "PBEsol": 101}}}, "classical_rates_with_an_assumed_prefactor_of_1e13_per_s": {"at_400_°C": {"log10_of_hops_per_s": {"r²SCAN": 10.0, "HSE06": 9.9, "PBEsol": 9.9}, "factor_at_1_GPa_of_pressure": {"r²SCAN": 0.89, "HSE06": 0.89, "PBEsol": 0.87}, "range_of_the_methods_in_decades": 0.1}}}, "agreement_of_the_methods": "Each of the defect's volumes and slopes has 3 methods. Of the 7 that aren't close to zero, they agree on every sign, and their range is a median 9% of the largest size.", "series_in_r²SCAN": {"hydrostatic_pressure": {"volume_change_%": [-1.5, 0.0, 1.5], "pressure_GPa": [3.47, 0.0, -3.27], "lowest_form": {"change_in_formation_energy_meV": [374, 0, -364], "mean_distance_from_Co_to_its_2_nearest_O_Å": [1.813, 1.818, 1.823]}, "saddle": {"change_in_formation_energy_meV": [397, 0, -386], "mean_distance_from_Co_to_its_2_nearest_O_Å": [1.81, 1.814, 1.818]}, "barrier_eV": [0.428, 0.406, 0.384]}, "biaxial_strain_on_(0 0 1)": {"strain_%": [-2.0, -1.0, 0.0, 1.0, 2.0], "stress_GPa": [-12.19, -5.82, 0.0, 5.32, 10.16], "volume_change_per_unit_strain": 1.65, "lowest_form": {"change_in_formation_energy_meV": [981, 489, 0, -486, -966], "mean_distance_from_Co_to_its_2_nearest_O_Å": [1.794, 1.806, 1.818, 1.828, 1.838]}, "saddle": {"change_in_formation_energy_meV": [1036, 527, 0, -522, null], "mean_distance_from_Co_to_its_2_nearest_O_Å": [1.852, 1.823, 1.814, 1.815, null]}, "barrier_eV": [0.461, 0.444, 0.406, 0.37, null]}, "uniaxial_stress_along_[1 0 0]_unless_another_is_named": {"strain_%": [-1.0, 0.0, 1.0], "stress_GPa": [-4.33, 0.0, 4.08], "volume_change_per_unit_strain": 0.62, "lowest_form": {"direction": ["[1 1 0]", null, "[1 0 0]"], "change_in_formation_energy_meV": [162, 0, -210], "mean_distance_from_Co_to_its_2_nearest_O_Å": [1.817, 1.818, 1.828]}, "saddle": {"direction": ["[0 1 0]", null, "[1 1 0]"], "change_in_formation_energy_meV": [65, 0, -289], "mean_distance_from_Co_to_its_2_nearest_O_Å": [1.815, 1.814, 1.816]}, "barrier_eV": [0.309, 0.406, 0.327]}}, "run_times": ["r²SCAN relaxation and search for lower states of the perfect supercell, in the DFT code (224 atoms): 176 s on 8 vCPUs (AMD EPYC).", "r²SCAN relaxation and search for lower states, in the DFT code (225 atoms): 345 s on 8 vCPUs (AMD EPYC 9755).", "r²SCAN relaxations and searches for lower states under strain of the perfect supercell, in the DFT code, 5 runs (224 atoms): 192 to 613 s each on 8 vCPUs (AMD EPYC).", "r²SCAN relaxations and searches for lower states under strain, in the DFT code (225 atoms): 2,209 s on 8 vCPUs (AMD EPYC 9755).", "r²SCAN saddle search and search for lower states, in the DFT code (225 atoms): 3,570 s on 8 vCPUs (AMD EPYC 9755).", "r²SCAN saddle searches and searches for lower states under strain, in the DFT code (225 atoms): 10,958 s on 8 vCPUs (AMD EPYC 9755).", "HSE06 relaxation and search for lower states of the perfect supercell, in the DFT code (224 atoms): 24 s on one H200.", "HSE06 relaxation and search for lower states, in the DFT code (225 atoms): 33 s on one H100.", "HSE06 saddle search and search for lower states, in the DFT code (225 atoms): 47 s on one H100.", "PBEsol relaxation and search for lower states of the perfect supercell, in the DFT code (224 atoms): 72 s on 8 vCPUs (AMD EPYC).", "PBEsol relaxation and search for lower states, in the DFT code (225 atoms): 156 s on 8 vCPUs (AMD EPYC 9755).", "PBEsol saddle search and search for lower states, in the DFT code (225 atoms): 2,443 s on 8 vCPUs (AMD EPYC 9755)."]}